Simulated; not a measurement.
{"formula": "SiO2", "space_group": "C222", "property": "second-order optical susceptibility", "method": {"name": "r²SCAN perturbation theory to third order, for the electrons at low frequency with the ions held", "program": "The DFT code, with our own scripts for the figures over directions", "known_error": "In our tests on 17 crystals with gaps over 1.5 eV in r²SCAN, a main entry was typically 15% from the one measured with infrared light and at worst 3 times it, in NaNO₂, and small entries were far rougher."}, "notes": ["The response has local fields but no excitons, and keeps r²SCAN's own gap, which is about 6.6 eV on its k-mesh, though a mesh can miss the band edges.", "d is half of χ⁽²⁾, in Voigt's notation with x, y and z along a, b and c. Symmetry, and Kleinman's at low frequency, gives the entries that aren't listed, and all change sign in the inverted crystal.", "A powder's d is Kurtz and Perry's root mean square over orientations, which ignores phase matching. The largest d is a size, without its sign.", "Miller's ratio is the powder's d over the cube of the mean linear susceptibility.", "The remaining notes are on the crystal's structure and ground state.", "The gap in r²SCAN is typically 20 to 30% too narrow, by our tests."], "caution": "The crystal's structure or ground state is in some doubt; see the notes after the results.", "values": {"powder_d_pm_per_V": 0.03, "largest_d_with_pump_and_harmonic_polarised_alike_pm_per_V": 0.04, "light_polarised_for_that_d": "at θ = 55° from z and φ = 45° from x", "d_pm_per_V": {"d14": -0.03}, "refractive_indices_for_light_polarised": {"along a": 1.396, "along b": 1.384, "along c": 1.408}, "miller_ratio_pm_per_V": 0.034}, "measured": ["Measured on SiO2 (quartz, P3121): refractive index 1.46 (single crystal, at 4300 nm, in the basal plane).", "Measured on SiO2 (quartz, P3121): refractive index 1.553 (at 589 nm, along c, synthetic).", "Measured on SiO2 (quartz, P3121): refractive index 1.55 (single crystal, in the basal plane, visible).", "Measured on SiO2 (cristobalite (low, tetragonal)): refractive index 1.484 (at 589 nm, along c).", "Measured on SiO2 (quartz, P3121): refractive index 1.553 (single crystal, at 450 nm, in the basal plane).", "Measured on SiO2 (α-quartz, P3121): refractive index 1.544 (along c, electronic long-wavelength limit, extrapolated from dispersion)."], "structure": {"cell": {"a": 16.459, "b": 20.191, "c": 5.041}, "sites": [["Si", "8l", 0.0927, 0.1204, 0.5584], ["Si", "8l", 0.0922, 0.2782, 0.5646], ["Si", "8l", 0.1857, 0.0756, 0.0547], ["Si", "8l", 0.1883, 0.3113, 0.066], ["O", "4e", 0.2106, 0, 0], ["O", "4h", 0, 0.0998, 0.5], ["O", "4h", 0, 0.2988, 0.5], ["O", "4k", 0.25, 0.25, 0.0344], ["O", "8l", 0.1037, 0.1994, 0.5276], ["O", "8l", 0.1135, 0.3008, 0.8631], ["O", "8l", 0.1136, 0.0984, 0.8575], ["O", "8l", 0.1535, 0.0836, 0.3556], ["O", "8l", 0.1536, 0.3152, 0.3643], ["O", "8l", 0.2348, 0.3796, 0.0033]], "relaxed_in": "r²SCAN", "starting_structure": "a calculated one from the Materials Project"}, "ground_state": {"method": "r²SCAN", "program": "dft", "energy_above_hull_meV_per_atom": 13, "magnetic_order": "none"}, "notes_on_the_results": {"notes": ["The remaining notes are on the crystal's structure and ground state.", "The crystal lies 13 meV per atom above another structure of this formula, a measured one (COD 9005017) in space group P3_221."]}, "run_times": {"this_property": ["r²SCAN DFPT Raman tensors and χ⁽²⁾ with their ground state (48 atoms, 4 k-points, 32-point k-mesh for the density and further k-points of its own for the field's response): 5.4 min on 16 vCPUs (Intel Xeon)."]}}